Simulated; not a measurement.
{"material": "amorphous Al₇₅P₁₈Ge₇ oxide", "family": "silicate glasses and oxynitrides", "design": {"base": "Al", "second": "P", "second_percent": 18, "third": "Ge", "third_percent": 7, "fourth": null, "fourth_percent": 0, "nitrogen": 0}, "nominal_atomic_percent": {"Al": 27.62, "Ge": 2.58, "O": 63.17, "P": 6.63}, "method": "One cell of this glass, which learned potentials quenched from the melt and DFT then relaxed. One cell's values scatter about the glass's. Springs kept the hot anions from pairing. So fast a quench leaves more disorder than a real glass has, and the composition may really crystallise or unmix. VASP then calculated the cells in r²SCAN+rVV10 at one k-point, without spin. A cell counts as relaxed if no force is over 0.15 eV/Å. A learned potential proposes how the ions follow a strain or a field, and directions in which it slides are pinned. That can leave one cell's modulus a fifth too high. The moduli are Voigt's averages, an upper bound. Neighbours are counted within 1.32 times the cation's usual distance to its three nearest anions, and their means are over the cations. The mean bond length averages each kind of bond's median. The formation energy is from the elements' crystals and molecules, whose runs had their own cutoff and k-meshes, with no correction. The electrons' responses are plain r²SCAN's. The spectrum is of independent electrons on a finer mesh, with the empty bands raised by HSE06's shift. Tauc's line is fitted where α is 30,000 to 200,000 per cm, and no gap is given where it ends well below the cells' lowest transitions. The index is at 633 nm, from ε∞ in a finite field, with that spectrum's dispersion.", "check_against_measurements": {"summary": "Against measurements on dense films and bulk glasses of oxides and oxynitrides, this method's mean error, and its root-mean-square error in a change, were: density 1% low and 5% (45 cases); Young's modulus 18% low and 21% (29 cases); index 1% high and 3% (34 cases); dielectric constant κ 3% low and 37% (76 cases); Tauc gap 13% low and 23% (31 cases, and 1 with no value). Over amorphous materials of all sorts, they were 1% high and 2% for 50 bond lengths, and 1% high and 13% for 53 coordination numbers. No formation energy or thermal conductivity was compared.", "properties": {"density": {"bar": "met", "least_change_taken_as_resolved": "12%"}, "Young's modulus": {"bar": "missed, with an error in a change of 21% (23% among films), against a bar of 11% and 64% for predicting no change", "least_change_taken_as_resolved": "26%"}, "refractive index": {"bar": "missed, with an error in a change of 4.1% among films, against a bar of 3.5% and 19% for predicting no change", "least_change_taken_as_resolved": "7%"}, "dielectric constant κ": {"bar": "missed, with an error in a change of 37% (45% among films), against a bar of 15% and 90% for predicting no change", "least_change_taken_as_resolved": "57%"}, "Tauc gap": {"bar": "missed, with an error in a change of 23%, against a bar of 9% and 39% for predicting no change", "least_change_taken_as_resolved": "26%"}, "mean bond length": {"bar": "missed, with an error in a change of 2.7% among films, against a bar of 2% and 22% for predicting no change", "least_change_taken_as_resolved": "4%"}, "mean coordination number": {"bar": "missed, with an error in a change of 13% (15% among films), against a bar of 10% and 69% for predicting no change", "least_change_taken_as_resolved": "17%"}}}, "atoms_in_the_cell": {"Al": 27, "Ge": 2, "O": 62, "P": 7}, "density_g_per_cm3": 3.122, "youngs_modulus_gpa": 110.378, "mean_coordination": 4.611, "mean_bond_length_angstrom": 1.773, "formation_energy_ev_per_atom": -2.925, "static_dielectric_constant": 7.535, "refractive_index": 1.635, "tauc_gap_ev": 5.386, "bulk_modulus_gpa": 60.827, "shear_modulus_gpa": 46.084, "electronic_dielectric_constant": 2.636, "hse06_gap_between_levels_at_gamma_ev": 5.334, "failures": [], "structure_from_the_learned_potential": {"cubic_cell_side_angstrom": 10.334, "positions_angstrom": {"Al": [[3.362, 4.254, 2.207], [0.554, 5.925, 6.639], [8.261, 9.637, 4.109], [7.925, 5.879, 3.183], [5.792, 5.761, 6.436], [8.257, 7.836, 6.379], [5.998, 6.085, 0.858], [1.353, 9.341, 5.026], [8.028, 2.686, 3.215], [0.353, 10.177, 2.945], [2.401, 2.012, 4.384], [5.793, 7.808, 3.846], [6.683, 0.244, 7.159], [7.141, 5.679, 8.756], [6.013, 2.889, 7.154], [1.195, 1.444, 9.265], [5.806, 1.063, 4.159], [3.415, 7.243, 5.986], [9.731, 0.34, 6.547], [2.435, 9.713, 7.671], [3.632, 9.829, 3.651], [8.38, 3.801, 0.814], [7.44, 0.45, 1.48], [4.453, 7.374, 8.592], [0.398, 6.852, 4.177], [2.383, 9.361, 0.547], [9.547, 9.244, 0.685]], "Ge": [[8.613, 1.59, 9.144], [4.397, 1.369, 1.37]], "O": [[5.842, 6.777, 9.54], [3.996, 7.799, 2.766], [0.773, 9.77, 1.248], [6.426, 9.436, 0.537], [7.624, 0.908, 3.862], [9.943, 7.742, 10.266], [6.332, 2.884, 3.909], [2.339, 5.761, 2.583], [3.41, 0.692, 7.098], [7.018, 6.85, 7.141], [0.876, 8.412, 3.587], [2.021, 10.189, 9.332], [3.039, 2.806, 5.868], [4.017, 3.015, 1.157], [3.044, 8.83, 5.11], [9.098, 2.034, 6.414], [6.825, 5.282, 4.557], [5.225, 4.054, 5.767], [7.104, 1.602, 8.243], [1.977, 3.083, 2.793], [9.156, 8.193, 7.985], [0.764, 6.605, 8.265], [4.201, 5.824, 1.159], [4.455, 2.781, 7.959], [1.883, 0.315, 3.879], [9.046, 3.15, 9.611], [8.874, 5.907, 8.968], [7.977, 2.141, 1.494], [2.003, 2.482, 8.142], [10.056, 0.895, 8.378], [9.875, 10.098, 4.708], [5.862, 0.991, 2.182], [7.07, 4.888, 0.111], [10.308, 1.603, 2.597], [8.095, 9.775, 6.473], [5.407, 9.559, 3.994], [6.675, 4.449, 7.602], [4.025, 1.36, 3.877], [4.991, 6.914, 5.163], [0.789, 2.255, 5.137], [9.548, 6.314, 3.111], [4.293, 6.121, 7.363], [3.379, 10.269, 1.749], [6.56, 6.845, 2.392], [2.366, 7.605, 0.876], [0.01, 4.269, 6.445], [0.967, 9.763, 6.692], [5.853, 9.519, 8.344], [8.55, 0.205, 10.287], [5.969, 1.368, 6.032], [1.815, 6.417, 5.478], [7.54, 8.084, 4.587], [4.192, 8.733, 9.919], [4.584, 4.577, 3.432], [9.08, 3.486, 4.425], [9.733, 6.965, 5.753], [4.826, 0.823, 9.996], [3.219, 8.196, 7.592], [1.34, 2.092, 0.547], [8.716, 9.571, 2.277], [7.81, 4.336, 2.414], [10.213, 3.877, 1.517]], "P": [[9.769, 7.125, 8.874], [3.194, 6.838, 1.89], [5.387, 9.724, 9.814], [9.925, 3.052, 5.607], [3.235, 2.221, 7.253], [5.724, 4.208, 4.338], [0.727, 2.689, 1.83]]}}, "structure_relaxed_by_dft": {"cubic_cell_side_angstrom": 10.346, "positions_angstrom": {"Al": [[3.364, 4.259, 2.201], [0.547, 5.937, 6.636], [8.277, 9.655, 4.121], [7.923, 5.876, 3.191], [5.8, 5.768, 6.432], [8.256, 7.849, 6.378], [6.006, 6.09, 0.852], [1.358, 9.354, 5.036], [8.025, 2.682, 3.218], [0.359, 10.19, 2.955], [2.408, 2.02, 4.379], [5.792, 7.822, 3.844], [6.686, 0.246, 7.166], [7.146, 5.685, 8.762], [6.026, 2.894, 7.159], [1.195, 1.438, 9.283], [5.812, 1.065, 4.162], [3.422, 7.25, 5.99], [9.744, 0.324, 6.573], [2.446, 9.716, 7.689], [3.634, 9.842, 3.656], [8.384, 3.805, 0.817], [7.445, 0.448, 1.482], [4.457, 7.373, 8.601], [0.392, 6.868, 4.182], [2.391, 9.369, 0.55], [9.563, 9.272, 0.69]], "Ge": [[8.62, 1.6, 9.163], [4.402, 1.37, 1.375]], "O": [[5.848, 6.782, 9.546], [3.998, 7.804, 2.779], [0.783, 9.781, 1.259], [6.428, 9.446, 0.547], [7.631, 0.909, 3.864], [9.971, 7.79, 10.252], [6.335, 2.885, 3.917], [2.348, 5.766, 2.581], [3.436, 0.677, 7.125], [7.028, 6.851, 7.142], [0.876, 8.426, 3.595], [2.024, 10.194, 9.348], [3.055, 2.776, 5.878], [4.026, 3.023, 1.15], [3.051, 8.841, 5.113], [9.152, 2.028, 6.427], [6.818, 5.283, 4.558], [5.231, 4.057, 5.776], [7.116, 1.611, 8.24], [1.979, 3.082, 2.78], [9.154, 8.215, 7.982], [0.742, 6.619, 8.263], [4.214, 5.834, 1.171], [4.465, 2.782, 7.963], [1.888, 0.319, 3.891], [9.052, 3.168, 9.621], [8.869, 5.947, 9.005], [7.995, 2.138, 1.495], [2.018, 2.458, 8.15], [10.066, 0.885, 8.402], [9.893, 10.112, 4.722], [5.876, 1.002, 2.186], [7.076, 4.89, 0.11], [10.324, 1.6, 2.604], [8.099, 9.791, 6.473], [5.408, 9.572, 3.995], [6.688, 4.452, 7.608], [4.03, 1.363, 3.868], [4.994, 6.921, 5.159], [0.801, 2.303, 5.104], [9.551, 6.303, 3.132], [4.303, 6.126, 7.362], [3.385, 10.273, 1.754], [6.562, 6.845, 2.398], [2.381, 7.617, 0.887], [10.339, 4.287, 6.427], [0.983, 9.787, 6.703], [5.88, 9.545, 8.368], [8.55, 0.206, 10.304], [5.976, 1.374, 6.035], [1.813, 6.431, 5.478], [7.538, 8.105, 4.594], [4.2, 8.741, 9.922], [4.577, 4.552, 3.444], [9.057, 3.47, 4.442], [9.742, 6.992, 5.756], [4.833, 0.818, 10.013], [3.229, 8.2, 7.597], [1.328, 2.094, 0.545], [8.73, 9.588, 2.286], [7.804, 4.336, 2.419], [10.215, 3.871, 1.531]], "P": [[9.769, 7.153, 8.875], [3.204, 6.845, 1.894], [5.396, 9.733, 9.831], [9.94, 3.056, 5.603], [3.251, 2.204, 7.265], [5.722, 4.202, 4.345], [0.722, 2.684, 1.832]]}}, "run_times": ["melt and quench on the learned potential PET-MAD-S 1.6 (with VASP's single points, to correct its pressure), 6 runs (98 to 101 atoms): 3,210 to 5,504 s each on 4 vCPUs (AMD EPYC, Intel Xeon).", "r²SCAN+rVV10 relaxation in VASP, 6 runs (98 to 101 atoms): 318 to 493 s each on 16 vCPUs (AMD EPYC, Intel Xeon).", "r²SCAN response to a field in VASP, 4 runs (98 to 100 atoms): 621 to 1,128 s each on 16 vCPUs (AMD EPYC, Intel Xeon).", "r²SCAN+rVV10 force constants in VASP, 4 runs (98 to 100 atoms): 742 to 1,140 s each on 16 vCPUs (AMD EPYC).", "r²SCAN+rVV10 elastic constants in VASP, 6 runs (98 to 101 atoms): 1,261 to 1,496 s each on 16 vCPUs (AMD EPYC).", "HSE06 levels in VASP, 4 runs (98 to 100 atoms): 121 to 165 s each on 16 vCPUs (AMD EPYC).", "r²SCAN optical spectrum in VASP, 4 runs (98 to 100 atoms): 412 to 562 s each on 16 vCPUs (AMD EPYC, Intel Xeon)."]}